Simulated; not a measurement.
{"property": "capture of carriers at a defect's level", "host": "α-Al₂O₃", "formula": "Al2O3", "space_group": "R-3c", "defect": "Zn on a site of Al next to Zr on a site of Al", "symbol": "Zn_Al–Zr_Al", "level": "(0/-1)", "method": "Every value is calculated by DFT, and not measured, in our plane-wave PAW DFT code. Each is under its method's name: the screened hybrid HSE06; DD-r²SCAN, which is r²SCAN with a share of 1/ε∞ = 0.322 of unscreened exact exchange; the middle-range hybrid HISS; or plain r²SCAN, whose gap is too narrow. The cell has 190 sites, on r²SCAN's lattice, with one mean-value k-point and smooth cutoffs centred on 510 eV (HSE06 and HISS) and 540 eV (DD-r²SCAN and r²SCAN). Each charge's start came from a search of many sites, shapes and spins in r²SCAN and HSE06, on an earlier build. HSE06 relaxed those starts. To find two states that a downhill path joins, one charge's structure is then given the other charge and relaxed. Each method relaxed both states at those spins, and followed each along the line through the minima, with closed shells kept unpolarised. Lower electronic states were searched for at both minima's structures, and not at the other points. The points take a looser SCF tolerance than the default, which moved a test's energy by under 0.2 meV. Where the carrier leaves its orbital on the defect, the difference of the two curves is extended as a straight line. Levels have Kumagai and Oba's correction (Phys. Rev. B 89, 195205), and count from that method's own band edges. The ions beyond the cell are added, as a second vibration that a point charge displaces, to the relaxation energies, Huang–Rhys factors, light, barriers and cross-sections. Cross-sections follow Alkauskas, Yan and Van de Walle (Phys. Rev. B 90, 075202), on each method's anharmonic curves. All take HSE06's electron–phonon coupling with the bands within 26 meV of the edge, uncorrected for the cell's charge, and a point charge's Sommerfeld factor at HSE06's harmonic mean mass. That analysis is by our own code. There is no spin–orbit coupling, dispersion term, vibrational entropy or narrowing of the gap by vibrations.", "lab_check": {"result": "This kind missed most of the marks that were set before it was compared with measurements. Only its levels passed. The figures are HSE06's, mostly for Si, Ge and GaN, and no gate oxide or silicon nitride was checked.", "levels": "Passed in HSE06 and DD-r²SCAN, and missed in the other two. 55 of 57 were found, and missed by 0.13 eV on average (10% of the gap), and by up to 0.67. DD-r²SCAN's missed by 0.13, HISS's by 0.18 and r²SCAN's by 0.28. Differences within a host missed by 0.14 eV, which is 90% of their mean size, though those over 0.2 eV had the right sign in 93% of pairs. The only three in oxides (Ga₂O₃ and ZnO) were all about 0.4 eV too shallow (34 to 71% of their depth). HSE06's gaps of GaN and AlN are 8% too narrow, and the other hybrids' 5 to 16% too wide. Oxides' gaps may be further off.", "relaxation_energies": "Missed. 20 were too large by 0.17 eV on average (53% of the measured mean), as an offset and not a factor, and the other hybrids' were larger still. In GaN about 0.07 eV of that comes from how the measured ones are defined. Changes within a host were good to 28%, and those over 0.1 eV had the right sign in 96% of pairs. Ten phonon energies were 37% too low, largely as they leave out the ions beyond the cell.", "light": "Missed. All 16 energies were too low, by 0.45 eV on average (17%; DD-r²SCAN's missed by 12% and HISS's by 11%) and by up to 1.3 in ZnO, though changes over 0.2 eV within a host all had the right sign. Ten widths in GaN were within 11% on average, but their order was unreliable.", "cross_sections": "Missed badly. 30 of 44 got a value. The 16 that release under three times their relaxation energy were off by a median factor of 10, and by up to 10⁵. The other 14 were off by a median factor of about 6,000, and by up to 10¹⁰ or more, nearly all too low, as were all 7 at attractive centres.", "barriers": "Missed. The cross-sections' own had a value for only 11, which missed by 0.02 eV on average, or as much as their size. Of the 16 classical barriers on the curves, 8 were under 0.1 eV, and the rest were 0.12 to 2.3 eV. So a high barrier or a small cross-section here doesn't show that the real capture is slow."}, "known_error": "A random sample, of 69 levels of 25 defects, was repeated in HSE06 in a cell about twice as large, at one k-point. In gaps over 2 eV the levels moved by 0.3% of the gap on average, the relaxation energies by 1.5% of their mean and the barriers by 5% of theirs. In narrower gaps those were 1.3%, 7% and 27%, the last mostly in a few cases. Cross-sections typically moved under twofold, but at worst by over 10⁵ (in Ge). By the later, fuller set of those repeats, about one in nine distances between the minima, and one in seven Huang–Rhys factors, moved by 10% or more. Searching 26 crossings in all coordinates changed their barriers by about 20% of their mean, and lowered 5 by over 0.1 eV. In a small cell, VASP's HSE06 repeated 172 sums of the two relaxation energies to 0.3% of their mean in the wider gaps, and to 0.5% in the narrower. In one more it ended in another electronic state, and was 55% higher. A barrier that rests on an extended curve is rough. Searching 61 defects again, with three times the random moves, found a lower state at 7 of their 183 stable charges (4%).", "definitions": "Q is the mass-weighted distance along the straight line from the higher charge's minimum (x = 0) to the lower's (x = 1). A charge's relaxation energy is its energy at the other's structure above its own minimum. Its phonon energy is from the cell's curvature along Q about that minimum, and its Huang–Rhys factor counts the phonons in its relaxation. A barrier on the curves is the least classical energy at which the two states meet, with the carrier at its band's edge. Tunnelling or a crossing off the line can make a real activation energy far lower, and a repulsive centre's field adds to it. Marcus's is (released − λ)²/4λ, for the mean relaxation energy λ, where the two are within twofold. A capture is inverted if it releases more than the final charge's relaxation energy. Light's energies are vertical ones, between the level and that band's edge. They're given where they lie in the gap and both charges keep the carrier on the defect, and don't show that it glows. A width is at half height, for a Gaussian. It takes one vibration along the line for all those in the cell, and so is narrower than they would give wherever soft and stiff ones both take part. A cross-section is for direct capture by many phonons alone, into one final structure, and is the coefficient over √(3kT/m), with the density-of-states mass. It leaves out capture through excited or hydrogen-like states, other vibrations, Auger capture and light, so a real one can be far larger. The carrier is taken to be in its band, though many oxides trap holes by themselves. A host's atom between the sites, with an empty site beside it, has sometimes just swung aside by about 1 Å, with its bonds whole. A small v is a vacancy.", "notes_with_values_in_HSE06_unless_they_name_another_method": ["Some of these results are doubtful; see the notes after them."], "band_gap_eV": {"HSE06": 8.11, "DD-r²SCAN": 10.15, "HISS": 9.45, "r²SCAN": 7.15}, "level_above_valence_band_eV": {"HSE06": 6.71, "DD-r²SCAN": 7.69, "HISS": 7.3, "r²SCAN": 5.98}, "distance_between_the_minima_u½Å": {"HSE06": 1.41, "DD-r²SCAN": 1.44, "HISS": 1.43, "r²SCAN": 1.47}, "longest_move_of_an_atom_Å": {"HSE06": 0.11, "DD-r²SCAN": 0.11, "HISS": 0.11, "r²SCAN": 0.12}, "part_of_each_relaxation_energy_from_ions_beyond_the_cell_eV": 0.39, "states": [{"charge": 0, "net_spin_μB": 0, "structure_in_HSE06": "One Zn lies 0.31 Å from a 6-fold site of Al, with 6 O at 1.91 to 2.30 Å. One Zr lies on a 6-fold site of Al, with 6 O at 2.02 to 2.06 Å. Those two atoms are 2.93 Å apart.", "relaxation_energy_eV": {"HSE06": 1.17, "DD-r²SCAN": 1.23, "HISS": 1.22, "r²SCAN": 1.15}, "phonon_energy_meV": {"HSE06": 58, "DD-r²SCAN": 59, "HISS": 59, "r²SCAN": 55}, "Huang_Rhys_factor": {"HSE06": 17.0, "DD-r²SCAN": 18.0, "HISS": 18.0, "r²SCAN": 17.0}}, {"charge": -1, "net_spin_μB": 1, "structure_in_HSE06": "One Zn lies on a 6-fold site of Al, with 6 O at 1.93 to 2.23 Å. One Zr lies on a 6-fold site of Al, with 6 O at 2.04 to 2.15 Å. Those two atoms are 2.86 Å apart.", "relaxation_energy_eV": {"HSE06": 1.16, "DD-r²SCAN": 1.23, "HISS": 1.22, "r²SCAN": 1.14}, "phonon_energy_meV": {"HSE06": 57, "DD-r²SCAN": 58, "HISS": 58, "r²SCAN": 54}, "Huang_Rhys_factor": {"HSE06": 17.0, "DD-r²SCAN": 18.0, "HISS": 18.0, "r²SCAN": 17.0}}], "electron_capture": {"reaction": "Zn_Al–Zr_Al(0) + e⁻ → Zn_Al–Zr_Al(-1)", "centre": "neutral", "energy_released_eV": {"HSE06": 1.41, "DD-r²SCAN": 2.46, "HISS": 2.15, "r²SCAN": 1.18}, "barrier_rests_on_an_extended_curve_in": "HSE06, DD-r²SCAN and HISS", "barrier_on_the_curves_eV": {"HSE06": 0.01, "r²SCAN": 0.0}, "Marcus's_barrier_eV": {"HSE06": 0.01, "DD-r²SCAN": 0.31, "HISS": 0.18, "r²SCAN": 0.0}, "emitted_light_eV": {"HSE06": 0.25, "DD-r²SCAN": 1.23, "HISS": 0.93}, "absorbed_light_that_frees_the_carrier_eV": {"HSE06": 2.57, "DD-r²SCAN": 3.69, "HISS": 3.37, "r²SCAN": 2.32}, "direct_multiphonon_cross_section_at_300_K_cm²": {"HSE06": 3.1e-15, "DD-r²SCAN": 1.8e-17, "HISS": 1.6e-16, "r²SCAN": 4.3e-15}, "its_range_among_the_hybrids_in_decades": 2.2, "in_HSE06": {"coupling_eV_per_u½Å": 0.043, "coupling_taken_at": "Zn_Al–Zr_Al(-1)", "Sommerfeld_factor_at_300_K": 1.0, "coefficient_at_300_K_cm³_per_s": 5.8e-08, "cross_section_cm²": {"150 K": 4.3e-15, "450 K": 2.5e-15}, "its_activation_energy_near_300_K_eV": -0.01}}, "hole_capture": {"reaction": "Zn_Al–Zr_Al(-1) + h⁺ → Zn_Al–Zr_Al(0)", "centre": "attractive", "energy_released_eV": {"HSE06": 6.71, "DD-r²SCAN": 7.69, "HISS": 7.3, "r²SCAN": 5.98}, "barrier_on_the_curves_eV": {"HSE06": "over 2.5", "DD-r²SCAN": "over 2.5", "HISS": "over 2.5", "r²SCAN": "over 2.5"}, "Marcus's_barrier_eV": {"HSE06": "over 2.5", "DD-r²SCAN": "over 2.5", "HISS": "over 2.5", "r²SCAN": "over 2.5"}, "emitted_light_eV": {"HSE06": 5.54, "DD-r²SCAN": 6.46, "HISS": 6.07, "r²SCAN": 4.83}, "its_width_at_0_K_eV": {"HSE06": 0.69, "DD-r²SCAN": 0.7, "HISS": 0.7, "r²SCAN": 0.67}, "absorbed_light_that_frees_the_carrier_eV": {"HSE06": 7.87, "DD-r²SCAN": 8.92, "HISS": 8.52, "r²SCAN": 7.12}, "doubts_on_the_cross_section": "In HSE06 the capture releases over three times its relaxation energy, where one vibration gives far too little, and other routes usually take over. An attractive centre often captures much faster through its hydrogen-like states.", "direct_multiphonon_cross_section_at_300_K_cm²": {"HSE06": "under 1e-24", "DD-r²SCAN": "under 1e-24", "HISS": "under 1e-24", "r²SCAN": "under 1e-24"}, "in_HSE06": {"coupling_eV_per_u½Å": 0.015, "coupling_taken_at": "Zn_Al–Zr_Al(0)", "Sommerfeld_factor_at_300_K": 15.0}}, "agreement_between_methods": {"the_level_lies": {"in the gap's upper half": "HSE06, DD-r²SCAN, HISS and r²SCAN"}, "the_lower_barrier_on_the_curves_is": {"the electron's": "HSE06, DD-r²SCAN, HISS and r²SCAN"}, "the_electron's_capture_is": {"inverted": "HSE06, DD-r²SCAN, HISS and r²SCAN"}, "the_hole's_capture_is": {"inverted": "HSE06, DD-r²SCAN, HISS and r²SCAN"}, "range_of_λ_among_the_hybrids_as_percent_of_its_mean": 5}, "atoms_in_HSE06": {"orbital_that_takes_the_carrier": "By Löwdin's projections at x = 0.5 and one k-point, which can make like atoms differ, it has 83% on Zr1 (mostly d), and 0% on the half of the atoms that is furthest from the defect.", "bonds_and_near_distances_that_change_most_Å_from_0_to_-1": ["O8–Zr1 2.059 → 2.155", "O5–Zr1 2.024 → 2.115", "O8–Zn1 2.297 → 2.222", "O7–Zn1 2.297 → 2.223", "O6–Zr1 2.024 → 2.097", "O9–Zr1 2.059 → 2.130"], "columns": "atom | place at x = 0, in Å from the defect's middle | move to x = 1, in Å | moments at x = 0 and 1, in μB | Bader charges likewise", "nearest_atoms": ["Zn1 | 0.00 0.00 1.46 | -0.01 0.01 -0.11 | 0.00 0.01 | 1.36 1.37", "Zr1 | 0.00 0.00 -1.46 | 0.01 0.03 -0.04 | 0.00 0.69 | 2.72 2.19", "O1 | -0.79 1.64 2.04 | 0.01 0.00 0.01 | 0.00 0.00 | -1.63 -1.64", "O2 | 1.81 -0.13 2.04 | -0.02 0.00 0.01 | 0.00 0.00 | -1.63 -1.64", "O3 | -1.02 -1.50 2.04 | 0.00 0.01 0.01 | 0.00 0.00 | -1.63 -1.64", "O4 | -1.00 1.50 -2.38 | -0.03 0.04 -0.01 | 0.00 0.01 | -1.61 -1.64", "O5 | -0.80 -1.61 -2.38 | -0.03 -0.08 0.00 | 0.00 0.04 | -1.61 -1.67", "O6 | 1.80 0.11 -2.38 | 0.11 0.02 -0.01 | 0.00 0.05 | -1.61 -1.68", "O7 | 0.77 -1.41 -0.18 | 0.00 0.00 0.01 | 0.00 0.00 | -1.57 -1.60", "O8 | -1.61 0.04 -0.18 | -0.05 -0.01 0.04 | 0.00 0.04 | -1.57 -1.61", "O9 | 0.83 1.38 -0.18 | 0.04 0.03 0.05 | 0.00 0.03 | -1.57 -1.61"]}, "curves_in_HSE06": {"columns": "x | Q in u½Å | the cell's energy in eV above its own minimum, of Zn_Al–Zr_Al(0) | of Zn_Al–Zr_Al(-1). Brackets mark a point that the curve leaves out, as one charge's electrons are changing their state there or before it, and a dash one that wasn't obtained.", "points": ["-1.76 | -2.48 | 2.607 | –", "-1.30 | -1.84 | 1.406 | –", "-0.86 | -1.21 | 0.606 | –", "-0.42 | -0.60 | 0.144 | (1.492)", "0.00 | 0.00 | 0.000 | 0.762", "0.25 | 0.35 | 0.049 | 0.433", "0.50 | 0.71 | 0.196 | 0.193", "0.75 | 1.06 | 0.437 | 0.048", "1.00 | 1.41 | 0.771 | 0.000", "1.43 | 2.01 | 1.546 | 0.138", "1.89 | 2.67 | 2.674 | 0.596", "2.37 | 3.35 | 4.136 | 1.395", "2.88 | 4.07 | 6.001 | 2.593"]}, "host_crystal": {"primitive_cell_Å": ["-4.7596 0.0000 0.0000", "2.3798 -4.1219 0.0000", "-2.3798 1.3740 4.3321"], "supercell_matrix": [[-2, -3, -1], [0, 2, -1], [3, 0, -1]], "nearest_image_Å": 12.7, "means_over_directions_in_r²SCAN": {"optical_permittivity": 3.1, "static_permittivity": 10.1, "mean_longitudinal_optical_phonon_meV": 108}, "masses_of_one_band_and_valley_in_HSE06": {"electron": {"density_of_states": 0.38, "harmonic_mean": 0.38}, "hole": {"density_of_states": 2.1, "harmonic_mean": 0.9}}}, "notes_on_the_results": {"notes_with_values_in_HSE06_unless_they_name_another_method": ["This Zn_Al–Zr_Al(-1) lies 0.09 eV above the lowest that was found at that charge, and so is metastable. The level between the two charges' lowest states is at 6.62 eV from the valence band's edge.", "In DD-r²SCAN and HISS the carrier changes its orbital on the defect between the minima. The curves keep to one orbital, so barriers beyond that change are less sure."]}, "run_times": ["HSE06 relaxation and search for lower electronic states in our DFT code, 4 runs (190 atoms): 18 to 69 s each on one H100.", "HSE06 in our DFT code: both charges' relaxations, the points of both curves, and the searches for lower electronic states (190 atoms): 257 s on one H100.", "HSE06 relaxation of the perfect supercell, and band edges in the primitive cell, in our DFT code (190 atoms): 22 s on one H200.", "HSE06 electron–phonon couplings with the band edges in our DFT code (190 atoms): 154 s on one H100.", "DD-r²SCAN in our DFT code: both charges' relaxations, the points of both curves, and the searches for lower electronic states (190 atoms): 387 s on one H100.", "DD-r²SCAN relaxation of the perfect supercell, and band edges in the primitive cell, in our DFT code (190 atoms): 14 s on one H200.", "HISS in our DFT code: both charges' relaxations, the points of both curves, and the searches for lower electronic states (190 atoms): 341 s on one H100.", "HISS relaxation of the perfect supercell, and band edges in the primitive cell, in our DFT code (190 atoms): 28 s on one H200.", "r²SCAN in our DFT code: both charges' relaxations, the points of both curves, and the searches for lower electronic states (190 atoms): 1,345 s on 32 vCPUs (AMD EPYC 9755).", "r²SCAN relaxation of the perfect supercell, and band edges in the primitive cell, in our DFT code (190 atoms): 12 s on 32 vCPUs (AMD EPYC)."]}